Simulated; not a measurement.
{"material": "TiPdGe on InP(110)", "family": "metallic compounds on III–V and II–VI semiconductors", "design": {"semiconductor": "InP", "face": "(110)", "contact": "TiPdGe"}, "name": "TiPdGe on InP(110)", "semiconductor": "InP", "semiconductor_face": "(110)", "contact": "TiPdGe", "contact_structure": "relaxed from COD 8102974", "contact_space_group": "P-62m", "spin": "none, so any magnetic order is left out", "terminating_element": null, "segregated_element": null, "method": "Periodic cells of alternating semiconductor and contact, each with two interfaces and its own orientation of the contact, which takes the strain. The learned potential PET-MAD chose each cell's endings and arrangement. Our DFT code then relaxed all but the semiconductor's middle in r²SCAN (PAW, 480 eV). A barrier joins r²SCAN's Fermi level to the bulk's HSE06 band edges through the electrostatic potential in that middle, with spin–orbit coupling in the valence edge. It and the interface energy are means of the cell's two interfaces. The interface energy is against the bulk semiconductor and the strained contact, whose strain energy is the learned potential's, at the chemical potentials given, which are in the middle of any range that is left free, and against the pure element for any added atoms. That with no reservoir has each cell at the potentials that favour it least, of those that the two crystals allow. A relaxation has settled once its forces are under 0.12 eV/Å and the next step promises under 0.03 eV, or once they are under 0.35 eV/Å and two steps have gained under 0.03 eV.", "check_against_measurements": {"summary": "This method failed its comparison with measurements on such contacts. Against 47 published barriers of cleanly laid contacts on III–V crystals, nearly all pure metals and two on an antimony-covered face, it was 0.30 eV off (root mean square), and 0.19 eV too low on average. The difference between two contacts on one crystal was 0.22 eV off, which is worse than the 0.17 eV of predicting none, though the difference between two semiconductors under one metal did beat that. These compounds, the ordered alloys and interface energies are unchecked. So these values are this method's, and aren't known to be a real contact's.", "properties": {}}, "notes": ["every interface is clean and at 0 K; the search lets the outer 3 to 4 Å of each crystal mix, which for a reactive metal can take up most or all of the contact, as that may be only 11 Å thick", "the search is short and can miss the lowest arrangement, and the barriers have no image lowering or band bending", "the k-mesh is shifted to leave out the zone's centre, so states at a band's very edge aren't sampled; a negative barrier means that the Fermi level lies in the band, and its size is rough", "VASP supplied the band edges' small steps from the k-mesh to the true extrema, and the spin–orbit shift"], "electron_barrier_eV": 0.27, "hole_barrier_eV": 1.07, "hse06_band_gap_eV": 1.34, "interface_energy_J_per_m2": 0.75, "interface_energy_with_no_reservoir_J_per_m2": 1.02, "values_are": "means over the cells", "cells_without_a_result": 0, "barrier_standard_error_eV": 0.1, "barrier_standard_error_is": "from the 0.14 eV by which such a contact's cells usually scatter", "chemical_potentials_against_the_elements_eV": {"In": -0.38, "P": -0.38, "Ti": -0.71, "Pd": -0.71, "Ge": -0.71}, "cells": [{"contact_face": "(10-10)", "contact_strains_percent": [5.9, -5.0], "area_angstrom2": 98.6, "formula": "Ge26In48P48Pd28Ti29", "electron_barrier_eV": 0.26, "hole_barrier_eV": 1.08, "interface_energy_J_per_m2": 0.71, "rough_electron_barriers_at_the_semiconductors_upper_and_lower_faces_from_the_field_in_its_middle_eV": [0.19, 0.32], "k_mesh": [4, 2, 1], "largest_force_eV_per_angstrom": 0.045, "relaxation_settled": true, "thickest_mixed_layer_angstrom": 0.9, "contact_atoms": 83, "contact_atoms_over_3.6_angstrom_from_the_semiconductors": 52, "structure_from_the_learned_potential": {"lattice_angstrom": [[4.174, 5.904, 0.0], [-12.523, 5.904, 0.0], [1.138, -3.332, 38.37]], "species": ["Ti", "Ti", "Ti", "Ti", "Ge", "Ge", "Ge", "Ge", "Pd", "Pd", "Pd", "Pd", "P", "Ti", "Ge", "Pd", "Ti", "Ti", "Pd", "Pd", "Pd", "Ge", "In", "P", "P", "In", "In", "In", "In", "P", "In", "P", "P", "In", "In", "In", "P", "P", "P", "P", "In", "In", "P", "In", "P", "In", "In", "In", "In", "In", "P", "P", "P", "P", "In", "In", "In", "In", "P", "P", "P", "P", "In", "In", "In", "In", "P", "P", "P", "P", "In", "In", "In", "In", "P", "P", "P", "P", "In", "In", "In", "In", "P", "P", "P", "P", "In", "In", "In", "In", "P", "P", "P", "P", "In", "P", "In", "P", "P", "In", "In", "P", "In", "P", "P", "In", "In", "P", "P", "In", "In", "In", "In", "P", "Ti", "P", "P", "Ti", "P", "Ge", "Ge", "Ti", "Ti", "Ge", "Pd", "Ti", "Pd", "Ge", "Pd", "Ti", "Pd", "Pd", "Pd", "Pd", "Pd", "Ge", "Ge", "Ge", "Ge", "Ti", "Ti", "Ti", "Ti", "Ti", "Ti", "Ti", "Ti", "Ge", "Ge", "Ge", "Ge", "Pd", "Pd", "Pd", "Pd", "Pd", "Pd", "Pd", "Pd", "Ti", "Ti", "Ti", "Ti", "Ge", "Ge", "Ge", "Ge", "Pd", "Pd", "Pd", "Pd", "Ge", "Ge", "Ge", "Ge", "Ti", "Ti", "Ti", "Ti"], "cartesian_positions_angstrom": [[-10.095, 5.873, -15.884], [-2.778, 4.318, -15.741], [-8.042, 8.839, -15.733], [-0.818, 7.362, -15.598], [3.951, 5.74, -15.391], [1.887, 2.73, -15.344], [-5.363, 4.345, -15.215], [-3.455, 6.954, -15.214], [-5.408, 8.514, -14.953], [-7.207, 6.258, -14.932], [1.808, 7.028, -14.781], [0.126, 4.652, -14.778], [-1.637, 3.325, -13.796], [-2.651, 8.79, -13.633], [-8.725, 4.645, -13.772], [-7.062, 10.689, -13.647], [0.284, 1.764, -13.582], [2.622, 4.372, -13.475], [-9.431, 7.194, -13.428], [-4.054, 3.234, -13.356], [-2.156, 5.834, -13.336], [-7.171, 8.268, -13.162], [0.097, 5.165, -11.935], [-1.352, 7.709, -11.913], [-10.678, 8.484, -11.86], [-2.243, 1.45, -11.84], [-4.25, 5.492, -11.767], [-8.082, 11.685, -11.412], [-8.203, 5.721, -11.401], [-6.154, 7.258, -11.33], [-1.954, 8.754, -9.548], [-0.097, 4.453, -9.429], [-4.157, 4.47, -9.394], [-2.132, 2.901, -9.421], [2.042, 3.092, -9.344], [-6.247, 8.812, -9.303], [-8.303, 4.304, -9.336], [-8.282, 10.367, -9.276], [-2.094, 7.403, -7.363], [-10.396, 7.399, -7.352], [-0.029, 5.913, -7.315], [-4.155, 5.897, -7.298], [-2.104, 1.471, -7.298], [-8.332, 5.875, -7.3], [-6.256, 7.339, -7.255], [0.011, 0.069, -7.231], [-6.262, 8.855, -5.218], [-6.262, 2.952, -5.218], [-10.436, 8.855, -5.218], [-2.087, 2.952, -5.218], [-8.349, 4.428, -5.218], [-4.174, 4.428, -5.218], [-8.349, 10.331, -5.218], [0.0, 4.428, -5.218], [-8.349, 5.904, -3.131], [-4.174, 5.904, -3.131], [-12.524, 5.904, -3.131], [0.0, 5.904, -3.131], [-6.262, 7.38, -3.131], [-2.087, 7.38, -3.131], [-10.436, 7.38, -3.131], [-2.087, 1.476, -3.131], [-6.262, 8.855, -1.044], [-6.262, 2.952, -1.044], [-10.436, 8.855, -1.044], [-2.087, 2.952, -1.044], [-8.349, 4.428, -1.044], [-4.174, 4.428, -1.044], [-8.349, 10.331, -1.044], [0.0, 4.428, -1.044], [-8.349, 5.904, 1.044], [-4.174, 5.904, 1.044], [-12.524, 5.904, 1.044], [0.0, 5.904, 1.044], [-6.262, 7.38, 1.044], [-2.087, 7.38, 1.044], [-10.436, 7.38, 1.044], [-2.087, 1.476, 1.044], [-6.262, 8.855, 3.131], [-6.262, 2.952, 3.131], [-10.436, 8.855, 3.131], [-2.087, 2.952, 3.131], [-8.349, 4.428, 3.131], [-4.174, 4.428, 3.131], [-8.349, 10.331, 3.131], [0.0, 4.428, 3.131], [-8.349, 5.904, 5.218], [-4.174, 5.904, 5.218], [-12.524, 5.904, 5.218], [0.0, 5.904, 5.218], [-6.262, 7.38, 5.218], [-2.087, 7.38, 5.218], [-10.436, 7.38, 5.218], [-2.087, 1.476, 5.218], [-2.096, 3.048, 7.188], [-8.32, 10.256, 7.284], [2.027, 2.986, 7.298], [-8.379, 4.367, 7.316], [-0.013, 4.501, 7.311], [-6.249, 8.762, 7.322], [-2.074, 8.831, 7.351], [-4.181, 4.474, 7.37], [-12.462, 5.987, 9.18], [-2.02, 1.513, 9.182], [-6.236, 7.123, 9.308], [-8.463, 5.799, 9.406], [-0.004, 6.002, 9.426], [-10.402, 7.517, 9.505], [-2.079, 7.563, 9.579], [-3.987, 5.821, 9.588], [-1.521, 3.075, 11.097], [1.408, 4.014, 11.199], [-6.692, 8.366, 11.404], [-8.45, 10.751, 11.534], [-11.159, 6.907, 11.879], [-3.723, 4.36, 11.826], [-9.247, 5.349, 11.864], [-1.57, 8.585, 11.922], [-0.192, 6.639, 12.096], [-6.134, 4.981, 13.139], [3.235, 6.341, 13.261], [-1.863, 5.428, 13.349], [-6.905, 10.241, 13.424], [-3.48, 7.363, 13.531], [-4.21, 9.767, 13.585], [-3.47, 2.491, 13.61], [-0.582, 2.875, 13.615], [1.962, 2.787, 13.782], [1.01, 5.411, 13.701], [-8.676, 6.81, 13.738], [-5.987, 7.39, 13.749], [-6.013, 2.925, 14.867], [-11.564, 6.661, 14.96], [-9.196, 10.294, 15.038], [-4.273, 5.297, 15.011], [-2.157, 3.838, 15.453], [-0.24, 6.764, 15.452], [-9.53, 5.197, 15.521], [-7.437, 8.41, 15.51], [-6.94, 5.53, 15.85], [-1.769, 1.085, 15.879], [-4.731, 8.35, 15.92], [0.477, 3.958, 15.953], [-9.598, 7.794, 16.802], [-4.241, 3.219, 16.923], [-7.413, 10.63, 17.047], [-2.298, 6.258, 16.835], [2.506, 4.613, 17.421], [-4.83, 6.008, 17.358], [0.39, 1.576, 17.344], [-2.639, 8.994, 17.3], [0.576, 6.199, 17.749], [-6.664, 7.706, 17.768], [-1.454, 3.256, 17.775], [-8.755, 4.614, 17.795], [-8.847, 9.38, 19.303], [-3.594, 4.877, 19.212], [-10.95, 6.437, 19.287], [-1.504, 7.857, 19.218], [0.959, 3.462, 19.263], [-6.359, 4.975, 19.23], [3.037, 6.427, 19.319], [-4.217, 7.88, 19.207], [-1.204, 5.328, 19.264], [-8.517, 6.803, 19.112], [-3.189, 2.276, 19.279], [-6.389, 9.729, 19.367], [0.546, 6.128, 20.821], [-6.707, 7.595, 20.686], [-1.446, 3.317, 20.804], [-8.765, 4.808, 20.718], [2.447, 4.527, 21.216], [-4.769, 6.02, 21.094], [0.418, 1.665, 21.2], [-2.701, 9.034, 21.067], [-2.231, 6.313, 21.795], [-9.51, 7.671, 21.549], [-4.287, 3.232, 21.482], [-7.519, 10.738, 21.682]]}, "structure_relaxed_in_r2scan": {"lattice_angstrom": [[4.174, 5.904, 0.0], [-12.523, 5.904, 0.0], [1.113, -3.394, 38.362]], "species": ["Ti", "Ti", "Ti", "Ti", "Ge", "Ge", "Ge", "Ge", "Pd", "Pd", "Pd", "Pd", "P", "Ti", "Ge", "Pd", "Ti", "Ti", "Pd", "Pd", "Pd", "Ge", "In", "P", "P", "In", "In", "In", "In", "P", "In", "P", "P", "In", "In", "In", "P", "P", "P", "P", "In", "In", "P", "In", "P", "In", "In", "In", "In", "In", "P", "P", "P", "P", "In", "In", "In", "In", "P", "P", "P", "P", "In", "In", "In", "In", "P", "P", "P", "P", "In", "In", "In", "In", "P", "P", "P", "P", "In", "In", "In", "In", "P", "P", "P", "P", "In", "In", "In", "In", "P", "P", "P", "P", "In", "P", "In", "P", "P", "In", "In", "P", "In", "P", "P", "In", "In", "P", "P", "In", "In", "In", "In", "P", "Ti", "P", "P", "Ti", "P", "Ge", "Ge", "Ti", "Ti", "Ge", "Pd", "Ti", "Pd", "Ge", "Pd", "Ti", "Pd", "Pd", "Pd", "Pd", "Pd", "Ge", "Ge", "Ge", "Ge", "Ti", "Ti", "Ti", "Ti", "Ti", "Ti", "Ti", "Ti", "Ge", "Ge", "Ge", "Ge", "Pd", "Pd", "Pd", "Pd", "Pd", "Pd", "Pd", "Pd", "Ti", "Ti", "Ti", "Ti", "Ge", "Ge", "Ge", "Ge", "Pd", "Pd", "Pd", "Pd", "Ge", "Ge", "Ge", "Ge", "Ti", "Ti", "Ti", "Ti"], "cartesian_positions_angstrom": [[-10.195, 5.988, -16.011], [-2.857, 4.465, -15.877], [-8.047, 8.873, -15.664], [-0.802, 7.379, -15.514], [3.942, 5.775, -15.377], [1.879, 2.786, -15.329], [-5.403, 4.396, -15.233], [-3.432, 7.052, -15.176], [-5.424, 8.563, -14.911], [-7.196, 6.357, -14.904], [1.794, 7.077, -14.779], [0.136, 4.823, -14.768], [-1.634, 3.398, -14.013], [-2.644, 8.885, -13.6], [-8.758, 4.744, -13.935], [-7.073, 10.658, -13.666], [0.267, 1.817, -13.606], [2.531, 4.443, -13.461], [-9.47, 7.216, -13.453], [-4.018, 3.243, -13.435], [-2.132, 5.833, -13.348], [-7.174, 8.256, -13.116], [0.072, 5.119, -11.872], [-1.323, 7.722, -11.957], [-10.674, 8.557, -11.868], [-2.28, 1.446, -11.94], [-4.27, 5.472, -11.798], [-8.103, 11.67, -11.444], [-8.337, 5.665, -11.442], [-6.243, 7.165, -11.288], [-1.946, 8.749, -9.571], [-0.11, 4.423, -9.377], [-4.142, 4.45, -9.406], [-2.128, 2.846, -9.468], [2.068, 3.109, -9.35], [-6.26, 8.769, -9.295], [-8.319, 4.272, -9.345], [-8.257, 10.37, -9.28], [-2.098, 7.409, -7.36], [-10.391, 7.403, -7.349], [-0.035, 5.917, -7.311], [-4.152, 5.883, -7.319], [-2.107, 1.468, -7.3], [-8.342, 5.859, -7.322], [-6.26, 7.315, -7.236], [0.016, 0.07, -7.241], [-6.262, 8.855, -5.218], [-6.262, 2.952, -5.218], [-10.436, 8.855, -5.218], [-2.087, 2.952, -5.218], [-8.349, 4.428, -5.218], [-4.174, 4.428, -5.218], [-8.349, 10.331, -5.218], [0.0, 4.428, -5.218], [-8.349, 5.904, -3.131], [-4.174, 5.904, -3.131], [-12.524, 5.904, -3.131], [0.0, 5.904, -3.131], [-6.262, 7.38, -3.131], [-2.087, 7.38, -3.131], [-10.436, 7.38, -3.131], [-2.087, 1.476, -3.131], [-6.262, 8.855, -1.044], [-6.262, 2.952, -1.044], [-10.436, 8.855, -1.044], [-2.087, 2.952, -1.044], [-8.349, 4.428, -1.044], [-4.174, 4.428, -1.044], [-8.349, 10.331, -1.044], [0.0, 4.428, -1.044], [-8.349, 5.904, 1.044], [-4.174, 5.904, 1.044], [-12.524, 5.904, 1.044], [0.0, 5.904, 1.044], [-6.262, 7.38, 1.044], [-2.087, 7.38, 1.044], [-10.436, 7.38, 1.044], [-2.087, 1.476, 1.044], [-6.262, 8.855, 3.131], [-6.262, 2.952, 3.131], [-10.436, 8.855, 3.131], [-2.087, 2.952, 3.131], [-8.349, 4.428, 3.131], [-4.174, 4.428, 3.131], [-8.349, 10.331, 3.131], [0.0, 4.428, 3.131], [-8.349, 5.904, 5.218], [-4.174, 5.904, 5.218], [-12.524, 5.904, 5.218], [0.0, 5.904, 5.218], [-6.262, 7.38, 5.218], [-2.087, 7.38, 5.218], [-10.436, 7.38, 5.218], [-2.087, 1.476, 5.218], [-2.073, 3.046, 7.198], [-8.314, 10.276, 7.295], [2.037, 2.984, 7.328], [-8.357, 4.386, 7.292], [-0.001, 4.511, 7.313], [-6.23, 8.789, 7.315], [-2.068, 8.838, 7.354], [-4.167, 4.471, 7.358], [-12.466, 6.034, 9.193], [-2.04, 1.534, 9.208], [-6.211, 7.159, 9.298], [-8.423, 5.813, 9.402], [-0.016, 6.017, 9.454], [-10.38, 7.511, 9.532], [-2.091, 7.604, 9.591], [-3.968, 5.85, 9.558], [-1.564, 3.159, 11.07], [1.392, 3.994, 11.232], [-6.613, 8.408, 11.398], [-8.466, 10.84, 11.565], [-11.107, 6.904, 11.941], [-3.803, 4.354, 11.801], [-9.213, 5.291, 11.829], [-1.604, 8.622, 11.964], [-0.249, 6.605, 12.094], [-6.203, 4.967, 13.271], [3.165, 6.42, 13.232], [-1.938, 5.397, 13.296], [-6.878, 10.29, 13.396], [-3.525, 7.323, 13.563], [-4.243, 9.712, 13.569], [-3.455, 2.447, 13.571], [-0.554, 2.935, 13.559], [1.968, 2.779, 13.901], [0.975, 5.339, 13.708], [-8.688, 6.743, 13.752], [-6.059, 7.384, 13.737], [-6.038, 2.915, 14.862], [-11.596, 6.632, 14.942], [-9.188, 10.379, 15.014], [-4.338, 5.268, 15.037], [-2.184, 3.835, 15.421], [-0.24, 6.774, 15.427], [-9.558, 5.144, 15.545], [-7.46, 8.45, 15.477], [-7.019, 5.538, 16.064], [-1.798, 1.111, 15.751], [-4.714, 8.258, 15.889], [0.417, 3.977, 16.009], [-9.643, 7.894, 16.688], [-4.249, 3.188, 16.901], [-7.46, 10.638, 17.124], [-2.322, 6.304, 16.736], [2.495, 4.623, 17.41], [-4.82, 6.009, 17.385], [0.395, 1.535, 17.324], [-2.654, 8.935, 17.311], [0.682, 6.361, 17.747], [-6.541, 7.99, 17.806], [-1.575, 3.028, 17.756], [-8.991, 4.292, 17.843], [-8.876, 9.154, 19.268], [-3.64, 4.638, 19.193], [-10.787, 6.579, 19.272], [-1.398, 7.92, 19.252], [0.934, 3.484, 19.195], [-6.339, 4.892, 19.15], [3.148, 6.287, 19.329], [-4.178, 7.767, 19.291], [-1.273, 5.351, 18.974], [-8.376, 6.61, 18.663], [-3.023, 2.091, 19.601], [-6.41, 9.657, 19.752], [0.36, 5.869, 20.784], [-6.902, 7.306, 20.664], [-1.384, 3.598, 20.787], [-8.684, 5.052, 20.681], [2.434, 4.468, 21.182], [-4.794, 5.934, 21.096], [0.386, 1.734, 21.16], [-2.731, 9.046, 21.081], [-2.278, 6.317, 21.771], [-9.522, 7.643, 21.535], [-4.298, 3.214, 21.546], [-7.613, 10.879, 21.775]]}}, {"contact_face": "(10-10)", "contact_strains_percent": [5.9, -5.0], "area_angstrom2": 98.6, "formula": "Ge28In47P48Pd31Ti29", "electron_barrier_eV": 0.28, "hole_barrier_eV": 1.06, "interface_energy_J_per_m2": 0.78, "rough_electron_barriers_at_the_semiconductors_upper_and_lower_faces_from_the_field_in_its_middle_eV": [0.42, 0.14], "k_mesh": [4, 2, 1], "largest_force_eV_per_angstrom": 0.062, "relaxation_settled": true, "thickest_mixed_layer_angstrom": 0.4, "contact_atoms": 88, "contact_atoms_over_3.6_angstrom_from_the_semiconductors": 55, "structure_from_the_learned_potential": {"lattice_angstrom": [[4.174, 5.904, 0.0], [-12.523, 5.904, 0.0], [-0.202, -0.63, 38.589]], "species": ["Ti", "Ti", "Ti", "Ti", "Ge", "Ge", "Ge", "Ge", "Pd", "Pd", "Pd", "Pd", "Ge", "Ge", "Ti", "Pd", "Pd", "Pd", "Ti", "Pd", "Ti", "Ti", "Ge", "Ge", "P", "Pd", "P", "P", "P", "In", "In", "In", "In", "P", "In", "In", "In", "In", "P", "P", "P", "P", "P", "In", "P", "P", "In", "In", "In", "In", "In", "In", "In", "P", "P", "P", "P", "In", "In", "In", "In", "P", "P", "P", "P", "In", "In", "In", "In", "P", "P", "P", "P", "In", "In", "In", "In", "P", "P", "P", "P", "In", "In", "In", "In", "P", "P", "P", "P", "In", "In", "In", "In", "P", "P", "P", "P", "In", "In", "P", "P", "P", "P", "In", "In", "P", "In", "P", "In", "In", "In", "P", "P", "In", "P", "In", "In", "P", "Ti", "P", "Pd", "Pd", "P", "Ge", "Ge", "Pd", "Pd", "Ti", "Pd", "Ti", "Pd", "Ti", "Ge", "Ti", "Ge", "Pd", "Pd", "Pd", "Pd", "Ge", "Ge", "Ge", "Ge", "Ti", "Ti", "Ti", "Ti", "Ti", "Ti", "Ti", "Ti", "Ge", "Ge", "Ge", "Ge", "Pd", "Pd", "Pd", "Pd", "Pd", "Pd", "Pd", "Pd", "Ti", "Ti", "Ti", "Ti", "Ge", "Ge", "Ge", "Ge", "Pd", "Pd", "Pd", "Pd", "Ge", "Ge", "Ge", "Ge", "Ti", "Ti", "Ti", "Ti"], "cartesian_positions_angstrom": [[-4.696, 6.921, -16.02], [2.733, 5.347, -16.183], [-6.688, 3.933, -15.9], [0.58, 2.528, -15.726], [-9.346, 8.565, -15.542], [-11.465, 5.649, -15.61], [-2.071, 7.07, -15.448], [-4.148, 4.255, -15.44], [-5.177, 10.245, -15.144], [-0.318, 5.172, -15.051], [-7.625, 6.537, -15.121], [-2.056, 2.964, -14.978], [1.396, 6.649, -14.185], [-6.0, 8.086, -14.066], [-10.005, 6.875, -13.688], [-0.319, 0.613, -13.691], [-3.54, 7.946, -13.591], [1.993, 4.103, -13.629], [-7.878, 9.674, -13.602], [-5.25, 5.5, -13.534], [-4.877, 2.5, -13.481], [-2.476, 5.261, -13.306], [-7.553, 4.578, -13.37], [-0.337, 3.336, -13.136], [-11.095, 5.401, -12.164], [-2.345, 2.144, -12.069], [-9.331, 8.453, -11.932], [-3.975, 4.125, -11.819], [-2.141, 7.262, -11.734], [0.146, 5.814, -11.626], [-8.539, 5.923, -11.298], [-5.316, 7.227, -11.487], [3.406, 6.169, -10.999], [-4.181, 4.209, -9.584], [-2.117, 8.659, -9.485], [-10.354, 8.916, -9.484], [-1.953, 2.843, -9.499], [-6.281, 8.927, -9.402], [0.055, 4.46, -9.425], [-8.288, 4.422, -9.286], [-8.36, 10.44, -9.17], [-10.408, 7.426, -7.373], [-2.105, 7.311, -7.325], [-4.211, 5.862, -7.397], [-6.257, 7.403, -7.324], [-2.092, 1.518, -7.307], [0.033, 5.888, -7.311], [-8.337, 5.943, -7.243], [0.014, 0.114, -7.155], [-6.262, 8.855, -5.218], [-6.262, 2.952, -5.218], [-10.436, 8.855, -5.218], [-2.087, 2.952, -5.218], [-8.349, 4.428, -5.218], [-4.174, 4.428, -5.218], [-8.349, 10.331, -5.218], [0.0, 4.428, -5.218], [-8.349, 5.904, -3.131], [-4.174, 5.904, -3.131], [-12.524, 5.904, -3.131], [0.0, 5.904, -3.131], [-6.262, 7.38, -3.131], [-2.087, 7.38, -3.131], [-10.436, 7.38, -3.131], [-2.087, 1.476, -3.131], [-6.262, 8.855, -1.044], [-6.262, 2.952, -1.044], [-10.436, 8.855, -1.044], [-2.087, 2.952, -1.044], [-8.349, 4.428, -1.044], [-4.174, 4.428, -1.044], [-8.349, 10.331, -1.044], [0.0, 4.428, -1.044], [-8.349, 5.904, 1.044], [-4.174, 5.904, 1.044], [-12.524, 5.904, 1.044], [0.0, 5.904, 1.044], [-6.262, 7.38, 1.044], [-2.087, 7.38, 1.044], [-10.436, 7.38, 1.044], [-2.087, 1.476, 1.044], [-6.262, 8.855, 3.131], [-6.262, 2.952, 3.131], [-10.436, 8.855, 3.131], [-2.087, 2.952, 3.131], [-8.349, 4.428, 3.131], [-4.174, 4.428, 3.131], [-8.349, 10.331, 3.131], [0.0, 4.428, 3.131], [-8.349, 5.904, 5.218], [-4.174, 5.904, 5.218], [-12.524, 5.904, 5.218], [0.0, 5.904, 5.218], [-6.262, 7.38, 5.218], [-2.087, 7.38, 5.218], [-10.436, 7.38, 5.218], [-2.087, 1.476, 5.218], [2.078, 3.082, 7.178], [-2.094, 8.871, 7.226], [-0.062, 4.407, 7.259], [-8.343, 4.421, 7.271], [-4.185, 4.398, 7.348], [-8.311, 10.356, 7.365], [-6.245, 8.814, 7.385], [-2.119, 2.85, 7.444], [-2.17, 7.259, 9.167], [-8.333, 6.1, 9.17], [-10.476, 7.463, 9.18], [0.016, 5.887, 9.346], [-0.018, 0.025, 9.491], [-4.239, 5.731, 9.559], [-6.218, 7.482, 9.662], [-2.108, 1.481, 9.702], [-2.32, 8.821, 11.146], [-8.495, 4.517, 11.208], [-0.318, 3.952, 11.434], [-9.834, 8.3, 11.435], [-4.166, 3.922, 11.668], [-6.112, 8.94, 11.773], [-7.682, 10.855, 11.843], [-2.448, 2.256, 12.013], [-7.784, 6.658, 12.115], [-1.897, 6.34, 12.181], [1.545, 5.668, 13.151], [-5.568, 6.864, 13.328], [-0.295, 0.526, 13.603], [-3.318, 7.867, 13.602], [-0.544, 7.598, 13.577], [-5.692, 4.33, 13.667], [-2.961, 4.828, 13.634], [1.381, 3.087, 13.632], [-10.161, 6.004, 13.514], [-8.2, 4.435, 13.789], [-8.293, 9.279, 13.638], [-1.048, 3.064, 14.074], [-5.766, 8.951, 14.896], [-7.523, 6.617, 15.006], [-0.148, 5.192, 15.071], [-2.535, 1.475, 15.134], [-2.239, 6.56, 15.542], [-7.452, 10.91, 15.46], [-4.29, 3.481, 15.577], [-9.646, 7.94, 15.466], [2.483, 4.79, 15.746], [-6.922, 3.347, 15.978], [0.382, 1.829, 16.131], [-4.814, 6.276, 15.893], [-0.186, 7.12, 17.076], [-9.465, 5.444, 16.795], [-2.13, 4.016, 16.841], [-7.509, 8.545, 16.984], [0.372, 4.354, 17.414], [-4.919, 8.67, 17.316], [-1.735, 1.236, 17.478], [-6.953, 5.775, 17.348], [-10.099, 8.869, 17.843], [-2.994, 7.131, 17.836], [-8.321, 11.177, 17.807], [-5.078, 4.144, 17.822], [-0.83, 5.42, 19.341], [-6.109, 9.79, 19.244], [-2.924, 2.47, 19.312], [-8.168, 6.935, 19.233], [1.864, 5.419, 19.398], [-7.523, 3.875, 19.226], [-0.233, 2.482, 19.245], [-5.416, 6.836, 19.262], [-8.545, 9.539, 19.769], [-1.193, 7.973, 19.389], [-10.621, 6.55, 18.829], [-3.27, 5.03, 19.214], [-10.425, 8.245, 20.738], [-2.963, 7.038, 20.814], [-8.044, 11.892, 20.707], [-5.05, 4.114, 20.782], [0.332, 4.206, 21.191], [-4.834, 8.698, 21.136], [-1.754, 1.421, 21.261], [-6.979, 5.686, 21.092], [-7.329, 8.336, 21.79], [-0.086, 6.994, 21.826], [-9.566, 5.58, 21.431], [-2.287, 4.17, 21.56]]}, "structure_relaxed_in_r2scan": {"lattice_angstrom": [[4.174, 5.904, 0.0], [-12.523, 5.904, 0.0], [-0.228, -0.6, 38.592]], "species": ["Ti", "Ti", "Ti", "Ti", "Ge", "Ge", "Ge", "Ge", "Pd", "Pd", "Pd", "Pd", "Ge", "Ge", "Ti", "Pd", "Pd", "Pd", "Ti", "Pd", "Ti", "Ti", "Ge", "Ge", "P", "Pd", "P", "P", "P", "In", "In", "In", "In", "P", "In", "In", "In", "In", "P", "P", "P", "P", "P", "In", "P", "P", "In", "In", "In", "In", "In", "In", "In", "P", "P", "P", "P", "In", "In", "In", "In", "P", "P", "P", "P", "In", "In", "In", "In", "P", "P", "P", "P", "In", "In", "In", "In", "P", "P", "P", "P", "In", "In", "In", "In", "P", "P", "P", "P", "In", "In", "In", "In", "P", "P", "P", "P", "In", "In", "P", "P", "P", "P", "In", "In", "P", "In", "P", "In", "In", "In", "P", "P", "In", "P", "In", "In", "P", "Ti", "P", "Pd", "Pd", "P", "Ge", "Ge", "Pd", "Pd", "Ti", "Pd", "Ti", "Pd", "Ti", "Ge", "Ti", "Ge", "Pd", "Pd", "Pd", "Pd", "Ge", "Ge", "Ge", "Ge", "Ti", "Ti", "Ti", "Ti", "Ti", "Ti", "Ti", "Ti", "Ge", "Ge", "Ge", "Ge", "Pd", "Pd", "Pd", "Pd", "Pd", "Pd", "Pd", "Pd", "Ti", "Ti", "Ti", "Ti", "Ge", "Ge", "Ge", "Ge", "Pd", "Pd", "Pd", "Pd", "Ge", "Ge", "Ge", "Ge", "Ti", "Ti", "Ti", "Ti"], "cartesian_positions_angstrom": [[-4.733, 6.995, -15.956], [2.713, 5.344, -16.168], [-6.645, 3.91, -15.996], [0.611, 2.524, -15.699], [-9.333, 8.569, -15.502], [-11.452, 5.641, -15.587], [-2.064, 7.044, -15.463], [-4.147, 4.288, -15.48], [-5.17, 10.204, -15.096], [-0.304, 5.106, -15.036], [-7.626, 6.506, -15.069], [-2.037, 2.995, -15.002], [1.373, 6.68, -14.271], [-6.069, 8.092, -13.958], [-10.03, 6.91, -13.638], [-0.341, 0.663, -13.709], [-3.576, 7.956, -13.61], [1.964, 4.197, -13.491], [-7.927, 9.742, -13.583], [-5.268, 5.59, -13.551], [-4.878, 2.494, -13.533], [-2.521, 5.288, -13.365], [-7.472, 4.521, -13.439], [-0.356, 3.303, -13.157], [-11.127, 5.448, -12.128], [-2.382, 2.148, -12.08], [-9.34, 8.499, -11.913], [-3.991, 4.107, -11.91], [-2.142, 7.256, -11.755], [0.15, 5.781, -11.665], [-8.539, 5.841, -11.377], [-5.161, 7.178, -11.4], [3.306, 6.111, -11.032], [-4.217, 4.276, -9.603], [-2.097, 8.651, -9.496], [-10.375, 8.895, -9.452], [-2.018, 2.877, -9.513], [-6.283, 8.948, -9.397], [0.033, 4.451, -9.43], [-8.278, 4.418, -9.307], [-8.396, 10.428, -9.188], [-10.418, 7.399, -7.352], [-2.109, 7.315, -7.319], [-4.215, 5.85, -7.399], [-6.258, 7.41, -7.318], [-2.104, 1.529, -7.313], [0.028, 5.888, -7.317], [-8.328, 5.935, -7.259], [-0.011, 0.102, -7.175], [-6.262, 8.855, -5.218], [-6.262, 2.952, -5.218], [-10.436, 8.855, -5.218], [-2.087, 2.952, -5.218], [-8.349, 4.428, -5.218], [-4.174, 4.428, -5.218], [-8.349, 10.331, -5.218], [0.0, 4.428, -5.218], [-8.349, 5.904, -3.131], [-4.174, 5.904, -3.131], [-12.524, 5.904, -3.131], [0.0, 5.904, -3.131], [-6.262, 7.38, -3.131], [-2.087, 7.38, -3.131], [-10.436, 7.38, -3.131], [-2.087, 1.476, -3.131], [-6.262, 8.855, -1.044], [-6.262, 2.952, -1.044], [-10.436, 8.855, -1.044], [-2.087, 2.952, -1.044], [-8.349, 4.428, -1.044], [-4.174, 4.428, -1.044], [-8.349, 10.331, -1.044], [0.0, 4.428, -1.044], [-8.349, 5.904, 1.044], [-4.174, 5.904, 1.044], [-12.524, 5.904, 1.044], [0.0, 5.904, 1.044], [-6.262, 7.38, 1.044], [-2.087, 7.38, 1.044], [-10.436, 7.38, 1.044], [-2.087, 1.476, 1.044], [-6.262, 8.855, 3.131], [-6.262, 2.952, 3.131], [-10.436, 8.855, 3.131], [-2.087, 2.952, 3.131], [-8.349, 4.428, 3.131], [-4.174, 4.428, 3.131], [-8.349, 10.331, 3.131], [0.0, 4.428, 3.131], [-8.349, 5.904, 5.218], [-4.174, 5.904, 5.218], [-12.524, 5.904, 5.218], [0.0, 5.904, 5.218], [-6.262, 7.38, 5.218], [-2.087, 7.38, 5.218], [-10.436, 7.38, 5.218], [-2.087, 1.476, 5.218], [2.109, 3.087, 7.188], [-2.071, 8.838, 7.252], [-0.03, 4.416, 7.256], [-8.324, 4.39, 7.245], [-4.156, 4.368, 7.331], [-8.274, 10.358, 7.361], [-6.225, 8.796, 7.402], [-2.066, 2.834, 7.46], [-2.123, 7.193, 9.178], [-8.328, 6.051, 9.151], [-10.423, 7.479, 9.2], [0.083, 5.847, 9.392], [0.066, 0.028, 9.486], [-4.21, 5.688, 9.544], [-6.203, 7.405, 9.644], [-2.04, 1.473, 9.711], [-2.32, 8.799, 11.116], [-8.572, 4.384, 11.109], [-0.342, 3.916, 11.446], [-9.743, 8.198, 11.497], [-4.168, 3.918, 11.659], [-6.195, 8.824, 11.786], [-7.577, 10.959, 11.879], [-2.464, 2.225, 12.039], [-7.787, 6.429, 12.149], [-1.888, 6.322, 12.211], [1.571, 5.655, 13.182], [-5.579, 6.859, 13.417], [-0.286, 0.624, 13.601], [-3.339, 7.895, 13.553], [-0.557, 7.623, 13.586], [-5.737, 4.342, 13.634], [-3.001, 4.839, 13.643], [1.349, 3.117, 13.583], [-10.194, 6.11, 13.658], [-8.26, 4.438, 13.701], [-8.363, 9.439, 13.635], [-1.071, 3.103, 14.134], [-5.814, 8.966, 14.842], [-7.545, 6.647, 15.034], [-0.143, 5.25, 15.077], [-2.566, 1.467, 15.132], [-2.261, 6.629, 15.565], [-7.475, 10.97, 15.498], [-4.336, 3.508, 15.573], [-9.657, 8.017, 15.46], [2.475, 4.825, 15.746], [-7.014, 3.448, 15.902], [0.356, 1.896, 16.129], [-4.783, 6.268, 15.992], [-0.19, 7.138, 17.109], [-9.499, 5.484, 16.804], [-2.121, 3.961, 16.769], [-7.537, 8.61, 16.963], [0.347, 4.393, 17.425], [-4.958, 8.751, 17.311], [-1.762, 1.263, 17.496], [-6.968, 5.808, 17.354], [-10.119, 8.903, 17.838], [-2.837, 7.463, 17.904], [-8.362, 11.208, 17.842], [-5.252, 3.874, 17.873], [-0.901, 5.514, 19.333], [-6.166, 9.836, 19.288], [-2.971, 2.605, 19.306], [-8.158, 7.086, 19.238], [1.799, 5.468, 19.414], [-7.606, 4.01, 19.284], [-0.27, 2.498, 19.225], [-5.458, 6.926, 19.209], [-8.639, 9.617, 19.799], [-1.246, 8.067, 19.782], [-10.625, 6.572, 18.851], [-3.343, 5.139, 18.809], [-10.458, 8.232, 20.764], [-3.134, 6.799, 20.744], [-8.051, 11.922, 20.735], [-4.915, 4.462, 20.696], [0.303, 4.222, 21.173], [-4.856, 8.724, 21.156], [-1.769, 1.462, 21.242], [-7.018, 5.795, 21.117], [-7.368, 8.38, 21.798], [-0.076, 6.954, 21.892], [-9.587, 5.61, 21.493], [-2.295, 4.196, 21.535]]}}], "notes_on_the_results": {"notes": ["the search could add or remove atoms at the chemical potentials given, as if from a reservoir, and the interface energy includes what that gained; had the two crystals been their only source, with pure elements left over, the same cells would give 1.02 J/m², or less if those elements reacted in turn"]}, "run_times": ["structure search with the learned potential PET-MAD, 2 runs (179 to 183 atoms): 1,307 to 1,309 s each on 16 vCPUs (AMD EPYC).", "r²SCAN relaxation in our DFT code, 2 runs (179 to 183 atoms): 488 to 564 s each on 16 vCPUs (AMD EPYC).", "r²SCAN single point in our DFT code (179 atoms): 344 s on 60 vCPUs (Intel Xeon).", "r²SCAN single point in our DFT code (183 atoms): 150 s on 60 vCPUs (AMD EPYC)."]}